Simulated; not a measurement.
{"formula": "CaFeF5", "space_group": "P2_1/c", "property": "orbital make-up of the electronic states", "method": {"name": "r²SCAN+U (U = 2.5 eV on Fe), with Löwdin's projections of the states", "program": "our DFT code", "known_error": "In our tests on eleven compounds of Cr to Ni, VASP's U, which acts on other orbitals than our DFT code's, gave the d states 1 to 9 points more of the valence edge, in one made the lowest empty state another band's, and moved the d states' centre up by up to 0.4 eV and the anion's p down by up to 0.6 in the five where those were compared, while another choice of orbitals often changes a share by 10 to 60% of itself."}, "notes": ["Our DFT code projects the states on free atoms' orbitals, made orthogonal by Löwdin's method, and our own script averages over energy, so counts and shares are approximate.", "A shell's centre is the mean energy of the middle 80% of its filled states, over all its element's atoms, and its marks are the means around their 10% and 90% points. Its count includes its share of the bonds, so a formally empty shell has one too.", "What a shell has below the lowest energy that is counted, as in the 2s bands of N, O and F, is left out, so its count can be short.", "Energies are from the valence-band top, and states are counted down to −12 eV. A shell may have gaps between its marks, so its centre is a mean and needn't be a level. Weight in a distant band can pull a mark far out, and the centre too.", "The U lowers the filled states of the shell that it acts on and raises the empty ones, so these figures depend on its size.", "The shares of the highest filled and the lowest empty state are means over any states that are degenerate with them. Those within 0.3 eV can differ, since a flatter band nearby can outweigh that state.", "The rest of the states lies in shells that aren't named, such as most elements' outer s, or in no orbital, as between the atoms. Most metals' empty p shells aren't projected on, so their neighbours' counts and shares take in part of that weight.", "The empty d shell of Ca is projected on for the shares, and not for the counts.", "The d shell of Ca is wide enough to take in part of the neighbours' states, so its weight in the filled states can be too high.", "The remaining notes are on the crystal's structure and ground state.", "In our tests on five chlorides and bromides, the gap in r²SCAN with a U was up to 1.5 eV too narrow. We have tested no fluoride, whose gap may be several eV too narrow.", "r²SCAN+U can choose the wrong magnetic order, or give one to a crystal that really has none."], "values": {"filled_shells": {"Fe 3d": {"electrons_per_atom": 5.5, "centre_eV": -5.11, "lower_mark_eV": -6.4, "upper_mark_eV": -1.3}, "F 2p": {"electrons_per_atom": 5.7, "centre_eV": -2.17, "lower_mark_eV": -4.2, "upper_mark_eV": -1.0}}, "shares_within_0.3_eV_of_the_valence_band_top_percent": {"F 2p": 70, "Fe 3d": 26, "Ca 3d": 1, "the rest": 2}, "shares_within_0.3_eV_of_the_conduction_band_bottom_percent": {"Fe 3d": 92, "F 2p": 8}, "shares_of_the_highest_filled_state_percent": {"F 2p": 72, "Fe 3d": 25, "Ca 3d": 1, "the rest": 2}, "shares_of_the_lowest_empty_state_percent": {"Fe 3d": 92, "F 2p": 7}}, "structure": {"cell": {"a": 5.494, "b": 10.118, "c": 7.601, "beta": 109.79}, "sites": [["Ca", "4e", 0.0308, 0.02, 0.2549], ["Fe", "4e", 0.3934, 0.2457, 0.6], ["F", "4e", 0.104, 0.1196, 0.5551], ["F", "4e", 0.1434, 0.1117, 0.0037], ["F", "4e", 0.3254, 0.64, 0.3615], ["F", "4e", 0.3467, 0.2023, 0.3371], ["F", "4e", 0.3867, 0.6004, 0.8089]], "relaxed_in": "r²SCAN+U (U = 2.5 eV on Fe)", "starting_structure": "a measured one from the Crystallography Open Database"}, "ground_state": {"method": "r²SCAN+U", "program": "our DFT code", "energy_above_hull_meV_per_atom": 15, "magnetic_order": "antiferromagnetic"}, "run_times": {"this_property": ["Our DFT code, r²SCAN+U single point with density of states, 2 runs (28 atoms, 60 k-points, 528-point k-mesh for the density of states, spin-polarised): 5.8 to 5.9 min each on 16 vCPUs (AMD EPYC).", "Of these, the runs added for the analysis of the shells (methods run: r²SCAN+U) used 94 vCPU-minutes.", "Of these, the runs added for the analysis of the band edges (methods run: r²SCAN+U) used 92 vCPU-minutes.", "A calculation may also rest on runs that weren't added for it."]}}